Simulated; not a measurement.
{"formula": "YRh6Ge4", "space_group": "P-6m2", "property": "orbital make-up of the electronic states", "method": {"name": "r²SCAN, with Löwdin's projections of the states", "program": "our DFT code", "known_error": "In our tests on 61 crystals, our DFT code and VASP agreed within 0.05 eV on a centre and 1 point on a share nine times in ten, but another choice of orbitals often changes a share by 10 to 60% of itself, and typically moves a centre by 0.1 eV, or by 0.3 for an early metal's d and 0.7 for a metal's p."}, "notes": ["Our DFT code projects the states on free atoms' orbitals, made orthogonal by Löwdin's method, and our own script averages over energy, so counts and shares are approximate.", "A shell's centre is the mean energy of the middle 80% of its filled states, over all its element's atoms, and its marks are the means around their 10% and 90% points. Its count includes its share of the bonds, so a formally empty shell has one too.", "Energies are from the Fermi level, and states are counted down to −12 eV, or −17 for Y 4d, Ge 4s and Ge 4p. A shell may have gaps between its marks, so its centre is a mean and needn't be a level. Weight in a distant band can pull a mark far out, and the centre too.", "Densities of states are of both spins, and are converged to about 5%, except beside narrow peaks and in dips. Those at the Fermi level are averaged over about 0.1 eV, so beside a steep edge they take in its tail.", "The rest of the states lies in shells that aren't named, such as most elements' outer s, or in no orbital, as between the atoms. Most metals' empty p shells aren't projected on, so their neighbours' counts and shares take in part of that weight.", "The d shell of Y is wide enough to take in part of the neighbours' states, so its weight in the filled states and at the Fermi level can be too high."], "values": {"filled_shells": {"Y 4d": {"electrons_per_atom": 2.0, "centre_eV": -2.9, "lower_mark_eV": -7.7, "upper_mark_eV": -0.7}, "Rh 4d": {"electrons_per_atom": 8.4, "centre_eV": -2.69, "lower_mark_eV": -5.0, "upper_mark_eV": -1.0}, "Ge 4s": {"electrons_per_atom": 1.3, "centre_eV": -9.51, "lower_mark_eV": -11.1, "upper_mark_eV": -4.5}, "Ge 4p": {"electrons_per_atom": 2.7, "centre_eV": -4.12, "lower_mark_eV": -6.3, "upper_mark_eV": -1.3}}, "states_at_the_fermi_level_per_eV_per_atom": 0.35, "mean_states_per_eV_per_atom_in_ranges_from_the_fermi_level": {"−1.5 to 0 eV": 0.88, "−0.3 to 0 eV": 0.43, "0 to 0.3 eV": 0.32, "0 to 1.5 eV": 0.37}, "shares_at_the_fermi_level_percent": {"Rh 4d": 67, "Ge 4p": 15, "Y 4d": 9, "Ge 4s": 5, "the rest": 5}, "states_at_the_fermi_level_per_eV_per_atom_of_its_element": {"Y 4d": 0.33, "Rh 4d": 0.43, "Ge 4s": 0.047, "Ge 4p": 0.14}}, "structure": {"cell": {"a": 7.15, "c": 3.816}, "sites": [["Y", "1a", 0, 0, 0], ["Rh", "3j", 0.5333, 0.4667, 0], ["Rh", "3k", 0.199, 0.801, 0.5], ["Ge", "1c", "1/3", "2/3", 0], ["Ge", "3k", 0.8031, 0.1969, 0.5]], "relaxed_in": "r²SCAN", "starting_structure": "a calculated one, made by putting other elements into a structure from the Materials Project or the Crystallography Open Database and relaxing it with the learned potential PET-OMat"}, "ground_state": {"method": "r²SCAN", "program": "our DFT code", "energy_above_hull_meV_per_atom": 0, "magnetic_order": "none"}, "notes_on_the_results": {"notes": ["Within 1.5 eV of the Fermi level the density of states, per eV and atom and averaged over about 0.1 eV, is highest (1.69) at −1.35 eV. It stays above half of that from −2.38 to −0.93 eV, which reaches beyond those 1.5 eV. Within 1.5 eV of the Fermi level it is lowest (0.25) at +1.40 eV."]}, "run_times": {"this_property": ["Our DFT code, r²SCAN single point with density of states (11 atoms, 324 k-points, 2,057-point k-mesh for the density of states): 29 s on 16 vCPUs (AMD EPYC)."]}}